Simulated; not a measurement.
{"material": "hydrogenated amorphous silicon, with 10% H", "defect": "Al in place of Si", "method": "These results are calculated by density functional theory, in the hybrid HSE06 unless a key names another functional. The film is modelled by 6 periodic cells, with no surface, which were chosen from 20 for a low energy, a wide gap and few dangling bonds. First learned NEP potentials quenched them from the melt at about 20 K/ps and a chosen density, with springs against gas molecules, and the learned PET-MAD-S 1.6 annealed those. r²SCAN then aged each by keeping whichever of over 100 local disturbances lowered it, and r²SCAN+rVV10 relaxed it to zero stress. Plain r²SCAN then relaxed its atoms once more. Each site is a random Si atom of a cell. The film only relaxes about the defect, and isn't melted or annealed with it, so an impurity that was there during growth may be bonded otherwise. A plane-wave PAW code relaxed each charge at fixed volume and spin, first in r²SCAN (500 eV) from distorted starts and from the neighbouring charges' structures, and then in HSE06 (450 eV) from the best of those, at Γ. Spin–orbit coupling and zero-point motion are left out. Charged cells have Kumagai and Oba's correction, and vertical levels that of Gake et al., both in our own code, with the film's dielectric constants from perturbation theory in r²SCAN, at Γ in one to three of its cells.", "known_error": "The cell's size and the search weren't tested for this film. In oxides and nitrides each moved a site's level in HSE06 by about 0.2 eV. Three of its six cells have a three-fold Si of their own, and HSE06 gaps about 0.35 eV narrower. A state with no unpaired electron may hold its pair away from any added defect.", "check_against_measurements": "Only one quantity was checked in this film. In HSE06, the U of the dangling bond that an H vacancy leaves was 0.15 eV, with a standard deviation of 0.24 over four sites, against about 0.3 from spin resonance.", "definitions": "A level is the Fermi level at which two relaxed charges are equal in energy, whatever barrier lies between them. A vertical level keeps the atoms of its first charge, and has no attraction between electron and hole. Each method's edges are its own highest filled and lowest empty levels of the same cell with nothing added. They can be tail states, and they and the film's own traps can lie on the miscoordinated atoms that a fast quench leaves. U is the level at which a charge gains an electron less that at which it loses one. It is given only at sites where every carrier is on or beside the defect, and the spin on the Al changes in both steps with no bond between anions made or broken, so its mean needn't be the difference of the mean levels. A carrier counts as spread if under about half of it lies in a sphere of 15 atoms' volume. So small a cell can't hold a shallow, hydrogen-like state. A state with no unpaired electron is spin-restricted. Each method has its own state of each charge, which is the lowest that it found, except that one with a spread carrier has to be 0.7 eV lower to count, and one with a carrier trapped elsewhere 0.5 eV. Charges that weren't tried can be lower, as the film itself can trap further carriers. A bond is any contact within 0.45 Å of the covalent radii's sum that no third atom bridges at over 80°. Formation energies have the Fermi level at the method's own valence edge, and exchange atoms with fcc Al and Si. They leave out what the glass itself gained, where undoing the defect shows a gain. An atom's spin or share is that in its Voronoi cell.", "charges_tried": ["0", "−1"], "site": "5 of 6", "place_angstrom": [1.64, 6.59, 6.55], "bonds_of_the_Si_that_was_there_in_r2scan": "Si at 2.31, Si at 2.32, Si at 2.34, Si at 2.35 Å", "the_host_cells_atoms_by_number_of_bonds_in_r2scan": {"H": {"1": 12}, "Si": {"3": 1, "4": 106, "5": 1}}, "structure_before_relaxing_made_from_the_r2scan_host": {"lattice_angstrom": [[13.289, -0.41, 0.07], [-0.408, 13.061, -0.12], [0.064, -0.12, 13.459]], "positions_angstrom": {"H1": [0.92, 12.15, 8.33], "H2": [3.0, 4.21, 9.31], "H3": [9.63, 5.0, 11.78], "H4": [0.86, 3.6, 13.05], "H5": [11.74, 1.83, 8.93], "H6": [11.83, 2.05, 11.82], "H7": [0.77, 6.17, 9.59], "H8": [0.85, 1.48, 10.81], "H9": [3.33, 2.44, 10.05], "H10": [11.16, 5.35, 10.04], "H11": [0.35, 5.27, 11.83], "H12": [3.0, 11.36, 5.06], "Si13": [6.72, 2.69, 8.88], "Si14": [4.73, 8.45, 5.48], "Si15": [6.26, 8.57, 7.41], "Si16": [3.69, 9.03, 10.48], "Si17": [0.02, 11.87, 4.7], "Si18": [6.1, 4.91, 9.36], "Si19": [6.23, 1.63, 10.94], "Si20": [4.79, 6.2, 4.81], "Si21": [0.83, 7.3, 8.61], "Si22": [3.54, 5.22, 6.59], "Si23": [11.58, 8.38, 2.52], "Si24": [7.17, 3.0, 12.63], "Si25": [5.26, 10.06, 3.84], "Si26": [8.74, 13.06, 8.74], "Si27": [3.46, 10.77, 12.05], "Si28": [10.95, 6.82, 10.23], "Si29": [3.22, 6.07, 3.03], "Si30": [8.81, 0.18, 5.26], "Si31": [12.29, 11.23, 10.56], "Si32": [6.67, 10.44, 10.85], "Si33": [12.85, 6.5, 3.02], "Si34": [0.88, 10.17, 6.01], "Si35": [1.49, 0.6, 3.78], "Si36": [8.91, 6.66, 0.79], "Si37": [6.63, 12.68, 0.47], "Si38": [10.22, 11.22, 11.65], "Si39": [10.73, 11.73, 2.19], "Si40": [4.34, 8.36, 0.39], "Si41": [9.16, 11.24, 3.93], "Si42": [7.21, -0.37, 11.72], "Si43": [2.29, 8.46, 5.32], "Si44": [10.36, 1.97, 12.1], "Si45": [12.63, 10.41, 2.84], "Si46": [1.47, 3.21, 0.82], "Si47": [1.68, 7.84, 3.13], "Si48": [12.64, 4.8, 1.45], "Si49": [10.46, 1.79, 8.16], "Si50": [3.73, 0.52, 3.23], "Si51": [3.94, 1.64, 11.14], "Si52": [1.34, 1.83, 5.82], "Si53": [9.91, 9.66, 5.52], "Si54": [3.87, 5.36, 8.93], "Si55": [11.21, 6.06, 4.71], "Si56": [7.3, 2.13, 5.04], "Si57": [7.43, 6.67, 8.42], "Si58": [10.15, 4.23, 3.78], "Si59": [1.07, 12.78, 13.44], "Si60": [2.14, 4.02, 2.91], "Si61": [1.38, 10.47, 13.14], "Si62": [9.88, 2.32, 0.93], "Si63": [3.85, 10.07, 1.95], "Si64": [11.53, 2.36, 4.1], "Si65": [3.88, 11.75, 8.45], "Si66": [1.11, 0.07, 11.23], "Si67": [1.47, 9.9, 1.92], "Si68": [2.67, 6.75, 12.96], "Si69": [8.0, 10.04, 6.81], "Si70": [10.86, 1.13, 5.97], "Si71": [11.23, 5.61, 7.04], "Si72": [4.52, 11.75, 0.45], "Si73": [7.94, 7.35, 2.86], "Si74": [1.57, 9.24, 9.6], "Si75": [4.06, 2.77, 3.67], "Si76": [8.72, 7.47, 10.32], "Si77": [8.95, 5.13, 7.34], "Si78": [5.8, 5.7, 11.53], "Si79": [3.56, 2.59, -0.17], "Si80": [3.58, 2.92, 6.02], "Si81": [7.44, 9.78, 2.98], "Si82": [0.07, 9.74, 11.33], "Si83": [12.12, 7.52, 12.15], "Si84": [11.76, 11.26, 8.22], "Si85": [5.45, -0.22, 6.87], "Si86": [4.28, 12.04, 4.65], "Si87": [9.88, -2.17, 8.56], "Si88": [1.74, 10.95, 7.99], "Si89": [2.93, 12.52, 10.54], "Si90": [6.81, 5.42, 3.86], "Si91": [7.3, 12.29, 6.99], "Si92": [4.3, 6.09, 1.0], "Si93": [11.44, 1.03, 2.16], "Si94": [9.89, 7.86, 4.07], "Si95": [8.94, 3.41, 8.92], "Si96": [5.25, 9.93, 9.06], "Si97": [8.31, 4.24, 5.24], "Si98": [0.28, 6.27, 12.95], "Si99": [5.25, 4.21, 13.22], "Si100": [12.75, -0.21, 6.55], "Si101": [5.68, 2.06, 6.81], "Si102": [0.4, 3.54, 4.52], "Si103": [11.95, 9.39, 6.87], "Si104": [9.93, 10.44, 13.8], "Si105": [0.44, 1.27, 1.67], "Si106": [10.6, 8.31, 0.42], "Si107": [13.11, 4.97, 5.88], "Si108": [7.58, 10.55, 0.78], "Si109": [11.93, 7.47, 8.2], "Si110": [9.4, 0.06, 11.2], "Si111": [3.82, 6.79, 10.9], "Si112": [7.54, 1.91, 1.18], "Si113": [6.37, 3.11, 3.04], "Si114": [9.05, 3.71, 11.31], "Si115": [8.88, 9.81, 10.37], "Si116": [3.58, 0.5, 0.88], "Si117": [6.41, 9.03, 12.77], "Si118": [10.24, 4.65, 1.44], "Si119": [7.58, 7.01, 12.36], "Al120": [1.64, 6.59, 6.55]}}, "gap_in_hse06_ev": 1.29, "gap_in_r2scan_ev": 0.9, "levels": [{"charges": "0/−1", "above_valence_edge_in_hse06_ev": 0.49, "below_conduction_edge_in_hse06_ev": 0.8, "above_valence_edge_in_r2scan_ev": 0.32, "notes_on_hse06": ["Here a carrier lies mainly on the film's atoms beyond the defect's first neighbours at charge 0, in a trap that the film has anyway or that the defect made."]}], "states_in_hse06": [{"charge": "0", "unpaired_electrons": 1, "carriers": "some trapped elsewhere in the film", "lowest_of_the_charges_tried_at_fermi_levels": "below 0.49 eV", "formation_energy_in_r2scan_ev": 0.8, "bonds_of_the_added_Al": "Si at 2.38, Si at 2.39, Si at 2.40, Si at 2.40 Å", "atoms_with_most_spin": [{"atom": "Si48", "spin": 0.49, "from_the_added_atom_angstrom": 5.9, "bonds": "Si at 2.31, Si at 2.37, Si at 2.38 Å"}], "unpaired_electrons_tried_in_either_method": [1], "starts": {"HSE06": 3, "r²SCAN": 12}, "largest_force_ev_per_angstrom": 0.011, "relaxed_positions_of_atoms_that_moved_over_0.15_angstrom": {"H4": [0.7, 3.74, 13.43], "H7": [0.68, 6.33, 9.87], "Si33": [12.9, 6.52, 3.18], "Si48": [12.5, 5.1, 1.41]}}, {"charge": "−1", "unpaired_electrons": 0, "lowest_of_the_charges_tried_at_fermi_levels": "above 0.49 eV", "formation_energy_in_r2scan_ev": 1.12, "correction_included_in_hse06_ev": 0.12, "bonds_of_the_added_Al": "Si at 2.37, Si at 2.39, Si at 2.40, Si at 2.40 Å", "unpaired_electrons_tried_in_either_method": [0], "starts": {"HSE06": 1, "r²SCAN": 10}, "largest_force_ev_per_angstrom": 0.008, "relaxed_positions_of_atoms_that_moved_over_0.15_angstrom": {"H7": [0.68, 6.32, 9.87]}}], "converged_relaxations_on_16_vcpus": {"HSE06": {"count": 4, "median_seconds": 156, "longest_seconds": 180}, "r²SCAN": {"count": 22, "median_seconds": 30, "longest_seconds": 58}}}